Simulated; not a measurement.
{"formula": "CaIn2", "space_group": "P6_3/mmc", "property": "orbital make-up of the electronic states", "method": {"name": "r²SCAN, with Löwdin's projections of the states", "program": "our DFT code", "known_error": "In our tests on 61 crystals, our DFT code and VASP agreed within 0.05 eV on a centre and 1 point on a share nine times in ten, but another choice of orbitals often changes a share by 10 to 60% of itself, and typically moves a centre by 0.1 eV, or by 0.3 for an early metal's d and 0.7 for a metal's p."}, "notes": ["Our DFT code projects the states on free atoms' orbitals, made orthogonal by Löwdin's method, and our own script averages over energy, so counts and shares are approximate.", "A shell's centre is the mean energy of the middle 80% of its filled states, over all its element's atoms, and its marks are the means around their 10% and 90% points. Its count includes its share of the bonds, so a formally empty shell has one too.", "Energies are from the Fermi level, and states are counted down to −17 eV. A shell may have gaps between its marks, so its centre is a mean and needn't be a level. Weight in a distant band can pull a mark far out, and the centre too.", "Densities of states are of both spins, and are converged to about 5%, except beside narrow peaks and in dips. Those at the Fermi level are averaged over about 0.1 eV, so beside a steep edge they take in its tail.", "The rest of the states lies in shells that aren't named, such as most elements' outer s, or in no orbital, as between the atoms. Most metals' empty p shells aren't projected on, so their neighbours' counts and shares take in part of that weight.", "The empty d shell of Ca is projected on for the shares, and not for the counts.", "The d shell of Ca is wide enough to take in part of the neighbours' states, so its weight at the Fermi level can be too high.", "These states are calculated without spin–orbit coupling, which would split In 5p."], "caution": "The crystal's structure or ground state is in some doubt; see the notes after the results.", "structure": {"cell": {"a": 4.899, "c": 7.802}, "sites": [["Ca", "2b", 0, 0, 0.25], ["In", "4f", "1/3", "2/3", 0.0497]], "relaxed_in": "r²SCAN", "starting_structure": "a calculated one from the Materials Project"}, "values": {"filled_shells": {"In 5s": {"electrons_per_atom": 1.2, "centre_eV": -6.29, "lower_mark_eV": -8.4, "upper_mark_eV": -3.1}, "In 5p": {"electrons_per_atom": 2.5, "centre_eV": -2.76, "lower_mark_eV": -6.6, "upper_mark_eV": -1.0}}, "states_at_the_fermi_level_per_eV_per_atom": 0.12, "mean_states_per_eV_per_atom_in_ranges_from_the_fermi_level": {"−1.5 to 0 eV": 0.31, "−0.3 to 0 eV": 0.089, "0 to 0.3 eV": 0.16, "0 to 1.5 eV": 0.51}, "shares_at_the_fermi_level_percent": {"In 5p": 42, "Ca 3d": 36, "In 5s": 11, "the rest": 11}, "states_at_the_fermi_level_per_eV_per_atom_of_its_element": {"Ca 3d": 0.13, "In 5s": 0.02, "In 5p": 0.078}}, "ground_state": {"method": "r²SCAN", "program": "our DFT code", "energy_above_hull_meV_per_atom": 0, "magnetic_order": "none"}, "notes_on_the_results": {"notes": ["Within 1.5 eV of the Fermi level the density of states, per eV and atom and averaged over about 0.1 eV, is highest (0.86) at +1.05 eV. Within 1.5 eV of the Fermi level it is lowest (0.084) at −0.20 eV.", "The remaining notes are on the crystal's structure and ground state.", "Learned potentials relaxed some other structures of this formula and put them higher, and DFT didn't calculate them, so one may still be lower."]}, "run_times": {"this_property": ["Our DFT code, r²SCAN single point with density of states, 2 runs (6 atoms, 405 k-points, 2,304-point k-mesh for the density of states): 20 to 24 s each on 4 vCPUs.", "Of these, the runs added for the analysis of the shells used 96 vCPU-seconds.", "Of these, the runs added for the analysis of the Fermi level used 80 vCPU-seconds."]}}